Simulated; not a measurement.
{"formula": "Hf4PdZn", "space_group": "Cmmm", "property": "optical response and colour of a metal", "method": {"name": "r²SCAN", "program": "dft", "known_error": "In our tests on 21 metals, its reflectance near 633 nm missed the measured one by 4 percentage points in the median, but by 19 to 28 in copper, TiN and AuAl₂, and in an earlier test by 38 in VN."}, "notes": ["The spectrum is that of independent particles, without local fields or spin–orbit coupling. The free electrons' damping isn't calculated, but taken as 0.1 eV. The transitions between bands are smeared by 0.1 eV, and their lifetimes, which would smooth peaks and dips, are left out.", "A reflectance is a flat surface's at normal incidence, and the colour is that of its mirror reflection in daylight. They and ε are means over polarisations. The film is free-standing and has that mean ε, and the sunlight is AM1.5G. The sphere is far smaller than the wavelength, and a value for a range is a mean over photon energy. The dip is the lowest clear local minimum from 390 to 750 nm, and its place is only rough.", "The lowest plasmon is taken as the first energy at which ε₁ rises through zero with an ε₂ under 2, or under 5 if that zero is sharp. The strongest peak of energy loss can lie far higher. Over 8 eV ε₁ often grazes zero, so the plasmon can be many eV wide, and another zero could have counted. Its energy hasn't been tested against measurement."], "structure": {"cell": {"a": 4.503, "b": 11.495, "c": 4.505}, "sites": [["Hf", "4i", 0, 0.3407, 0], ["Hf", "4j", 0, 0.1597, 0.5], ["Pd", "2a", 0, 0, 0], ["Zn", "2c", 0.5, 0, 0.5]], "relaxed_in": "r²SCAN", "starting_structure": "a guess, made by putting other elements into another crystal's structure, and relaxing or resizing it with learned potentials"}, "values": {"unscreened_plasma_energy_of_free_electrons_eV": 2.98, "least_unscreened_plasma_energy_over_polarisations_eV": 2.88, "polarisation_of_plasmon_and_onset": "none, as they are those of the mean ε", "lowest_plasmon_eV": 15.93, "interband_onset_eV": null, "reflectance_percent": {"450 nm": 54, "550 nm": 52, "633 nm": 53, "650 nm": 53}, "permittivity_at_633_nm": {"ε1": 3.6, "ε2": 22}, "dip_in_reflectance": {"wavelength_nm": 520, "reflectance_percent": 51}, "interband_ε2": {"0.5 eV": 58, "0.75 eV": 49, "1 eV": 40, "1.25 eV": 30, "1.5 eV": 24, "2 eV": 22, "3 eV": 18, "5 eV": 8.8}, "colour_CIELAB": {"L*": 77, "a*": 2, "b*": -2, "C*": 3}, "sunlight_absorbed_by_an_opaque_piece_percent": 43, "daylight_through_a_10_nm_film_percent": 22, "width_of_hyperbolic_range_eV": 0.0, "absorption_of_a_small_sphere_in_water_um2_per_um3": {"400 to 700 nm": 12, "700 to 1350 nm": 5.1}, "mean_interband_ε2_from_800_to_2500_nm": 39}, "ground_state": {"method": "r²SCAN", "program": "dft", "energy_above_hull_meV_per_atom": 0, "magnetic_order": "none"}, "notes_on_the_results": {"notes": ["The free electrons' plasma energy is 2.98 eV (3.0 along a, 3.0 along b and 2.9 along c). The mean ε₁ first rises through zero at 0.56 eV, but with an ε₂ of 59 that is too damped to count as a plasmon. The lowest zero that is sharp, or has little loss, is the plasmon at 15.93 eV.", "The mean ε₂ of the transitions between bands is already over 1 at 0.3 eV, the lowest energy that is looked at, so no onset is given. A clear window, in which it stays under 1 just above the plasmon, is looked for only where the plasmon lies under 5 eV.", "At 633 nm, by axis, ε is 4.6 + 20i along a, −1.1 + 23i along b and 7.3 + 22i along c. Depending on the polarisation, it reflects 50% along a, 57% along b and 51% along c, a contrast of 6 points by the unrounded values.", "The absorption of a small sphere of it in water has no strong, clear peak between 0.5 and 5 eV, but rises to 51 μm² per μm³ by 5 eV. The sphere's plasmon needs ε₁ near −3.5 and a small ε₂.", "From 4.19 eV to 5.30 eV, ε₁ is negative for one polarisation and positive for another, and that is the widest of several such stretches. But to count as hyperbolic it has to be larger in size than ε₂ in both, and no such range is 0.05 eV wide. Within that stretch it comes nearest at 5.14 eV, where ε is −1.1 + 9.5i along a, 1.8 + 9.4i along b and −1.6 + 8.8i along c."]}, "run_times": {"this_property": ["r²SCAN single point with independent-particle optics (6 atoms, 480 k-points, 60 empty bands, k·p interpolation between the k-points): 58 min on 4 vCPUs (AMD EPYC)."]}}